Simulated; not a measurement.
{"formula": "Gd3Bi5O12", "space_group": "I-43m", "property": "dielectric response", "method": {"name": "r²SCAN finite displacements for the vibrations and the Born charges, by forces and Berry phases, and HSE06 perturbation theory for the electronic permittivity, at 0 K, in its magnetic order and averaged over that order's domains", "program": "dft", "known_error": "In our tests of this method on magnetic insulators in which HSE06 gave a value, most of them with a U, the electronic permittivity was typically 5% from the measured one (12 crystals, whose mean errors reached 10%), and the static one typically 7% (15, many measured at room temperature, whose mean errors reached 21%)."}, "notes": ["Perturbation theory here doesn't take r²SCAN with spin, so the electronic permittivity is HSE06's, on the same structure.", "The indices and the reflectance, at normal incidence, hold well below the gap and above the vibrations, and the polarisability is by Clausius and Mossotti's relation.", "Tensors have x along a and y in the plane of a and b, and a Born tensor is that of the atom at its site's listed position, with a row for each direction of the field. An element's sites are numbered in the structure's order.", "The listed frequencies are harmonic, at Γ and transverse, with each degenerate set given once. Stability away from Γ wasn't calculated.", "The static permittivity is for a cell that keeps its shape, so it leaves out any part from a piezoelectric strain.", "The values leave out spin–orbit coupling.", "The remaining notes are on the crystal's structure and ground state.", "With spin–orbit coupling a gap in r²SCAN is usually too narrow, so it needn't be nearer the real one than the gap without.", "r²SCAN can choose the wrong magnetic order, or give one to a crystal that really has none."], "caution": "The crystal's structure or ground state is in some doubt; see the notes after the results.", "structure": {"cell": {"a": 11.077}, "sites": [["Gd", "12d", 0.25, 0.5, 0], ["Bi", "8c", 0.24, 0.24, 0.24], ["Bi", "12e", 0.2811, 0, 0], ["O", "24g", 0.1048, 0.1048, 0.395], ["O", "24g", 0.1374, 0.1374, 0.6561]], "relaxed_in": "r²SCAN", "starting_structure": "a guess, made by putting other elements into a known structure and scaling its cell"}, "values": {"static_permittivity": 18.4, "electronic_permittivity": 4.64, "ionic_permittivity": 13.7, "refractive_index": 2.15, "principal_refractive_indices": [2.153, 2.153, 2.153], "birefringence": 0.0, "reflectance_below_the_gap": 0.134, "electronic_polarisability_Å3_per_formula_unit": 44.4, "static_permittivity_tensor": [[18.4, 0, 0], [0, 18.4, 0], [0, 0, 18.4]], "electronic_permittivity_tensor": [[4.64, 0, 0], [0, 4.64, 0], [0, 0, 4.64]], "born_charges_e": [{"site": "Gd", "mean": 4.05, "tensor": [[4.73, 0, 0], [0, 3.71, -0.11], [0, 0.11, 3.71]]}, {"site": "Bi1", "mean": 3.97, "tensor": [[3.97, -0.84, -0.84], [-0.84, 3.97, -0.84], [-0.84, -0.84, 3.97]]}, {"site": "Bi2", "mean": 3.49, "tensor": [[1.96, 0, 0], [0, 4.26, -0.64], [0, -0.64, 4.26]]}, {"site": "O1", "mean": -2.56, "tensor": [[-2.7, -0.06, -0.4], [-0.06, -2.7, -0.4], [-0.35, -0.35, -2.28]]}, {"site": "O2", "mean": -2.53, "tensor": [[-2.86, -1.15, 0.02], [-1.15, -2.86, 0.02], [-0.57, -0.57, -1.88]]}], "infrared_active_frequencies_cm-1": [60, 74, 95, 116, 135, 139, 168, 219, 230, 279, 303, 339, 400, 508, 527, 586, 632], "permittivity_that_each_adds": [1.55, 0.4, 0.25, 0.0, 0.47, 3.23, 0.01, 3.93, 0.53, 0.34, 0.0, 0.43, 1.82, 0.24, 0.49, 0.01, 0.05], "other_optical_frequencies_cm-1": [54, 74, 76, 86, 95, 96, 113, 114, 122, 122, 175, 210, 212, 230, 235, 244, 257, 283, 289, 334, 349, 418, 434, 443, 496, 519, 542, 571, 588, 611, 630], "highest_polar_longitudinal_frequency_cm-1": 647}, "ground_state": {"method": "r²SCAN", "program": "dft", "energy_above_hull_meV_per_atom": 0, "magnetic_order": "ferrimagnetic", "kind_of_order_is_decided_in_this_method": false}, "notes_on_the_results": {"notes": ["Of the 13.7 that the ions add to the mean permittivity, 3.93 comes from the vibration at 219 cm⁻¹ (kinetic energy 80% O and 11% Bi), 3.23 from that at 139 cm⁻¹ (67% Gd, 18% Bi and 15% O) and 1.82 from that at 400 cm⁻¹ (96% O). The lowest vibration that adds 0.1 or more is at 60 cm⁻¹ (72% Bi, 18% Gd and 10% O), and adds 1.55. The polar vibrations' mean frequency, weighted by what each adds and taken over inverse squares, is 128 cm⁻¹.", "The lowest optical vibration's kinetic energy is 63% Bi and 29% Gd, and the highest one's 96% O.", "For comparison, the crystal was relaxed again and calculated wholly in PBEsol. Its volume there is 1.8% smaller. Its gap on the k-mesh is then 2.56 eV. That gives a mean electronic permittivity of 5.55 and a static one of 20.0, with the lowest vibration at 54 cm⁻¹. That relaxation, and any run in PBEsol with phonons or Berry phases, count in this record's times, but not in its values.", "The remaining notes are on the crystal's structure and ground state.", "The magnetic order is undecided, since the lowest states are too close to rank with confidence.", "The gap depends on the order: in r²SCAN and on the same k-points, another state, with opposed spins and no net moment, has a gap that is 0.06 eV wider.", "The ground state's band edges weren't searched for again with spin–orbit coupling, so its gap with that may be too wide.", "Without spin–orbit coupling, a wide gap in r²SCAN of an oxide of Bi is typically within about 10% of the measured edge of absorption."]}, "run_times": {"this_property": ["r²SCAN finite-difference Γ-point phonons with their ground state (40 atoms, 3×3×3 k-mesh, spin-polarised): 26 min on 16 vCPUs (AMD EPYC).", "r²SCAN single point with Berry-phase polarisation, 36 runs (40 atoms, 3×3×3 k-mesh, spin-polarised): 27 to 86 s each on 16 vCPUs (AMD EPYC), summing to 34 min.", "HSE06 single point (40 atoms, 2×2×2 k-mesh, spin-polarised): 71 s on 16 vCPUs (AMD EPYC).", "HSE06 DFPT permittivity and Born charges with their ground state (40 atoms, 2×2×2 k-mesh, further k-points of its own for the field's response, spin-polarised): 8.4 min on 32 vCPUs (AMD EPYC).", "PBEsol single point (40 atoms, 3×3×3 k-mesh, spin-polarised): 63 s on 4 vCPUs (AMD EPYC).", "PBEsol single point (40 atoms, 4×4×4 k-mesh, spin-polarised): 41 s on 16 vCPUs (AMD EPYC).", "PBEsol relaxation (40 atoms, 3×3×3 k-mesh, spin-polarised, 6 steps): 45 s on 16 vCPUs (AMD EPYC).", "PBEsol single point with band energies, 4 runs (40 atoms, 4×4×4 k-mesh, spin-polarised): from 66 s to 2.1 min (both of those: bands at 15 k-points) on 16 vCPUs, summing to 5.6 min.", "PBEsol DFPT Γ-point phonons, permittivity and Born charges with their ground state (40 atoms, 3×3×3 k-mesh, further k-points of its own for the field's response, spin-polarised): 7.2 min on 16 vCPUs (AMD EPYC).", "Together these used 25 vCPU-hours."]}}